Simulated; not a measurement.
{"formula": "Sr3Ge3Si", "space_group": "C2/m", "property": "relaxed structure and formation energy", "method": {"name": "r²SCAN", "program": "dft", "known_error": "On alloys and other crystals with few anions or none in our tests, it missed measured formation enthalpies by 0.05 eV per atom and volumes by 1.5% on average. Its competing phases and elements may have used any of our builds. Put on one zero, their energies agreed within 0.13 meV per atom in nine of ten, but about one magnetic run in fifty ended in another state."}, "notes": ["A learned potential took the relaxation's first steps, and DFT finished it. No distortion of lower symmetry was looked for, except any that an order of spins or orbitals brings, so the crystal may be unstable against one.", "The hull is built from a list of measured and predicted phases of these elements, in the same method. Most of those were relaxed by a learned potential and then loosely by DFT, which in a few left the potential's cell as it was.", "The states at the Fermi level are averaged over about 0.1 eV.", "A label such as Sr1 counts that element's sites, in the structure's order.", "The formation energy is relative to fcc Sr (ferromagnetic in r²SCAN, unlike the real metal; the moments lower that metal by about 8 meV per Sr atom), diamond Ge and diamond Si.", "Our list of phases has no other structure of this formula, so none was compared."], "values": {"formation_energy_eV_per_atom": -0.549, "energy_above_hull_meV_per_atom": 76, "cohesive_energy_eV_per_atom": 3.65, "band_gap_eV": 0.0, "states_at_fermi_level_per_eV_per_atom": 0.34, "unenhanced_sommerfeld_coefficient_mJ_per_K2_per_mol_of_atoms": 0.81, "density_g_per_cm3": 4.54, "volume_Å3_per_atom": 26.56, "magnetic_order": "none", "dimensions_of_bonding": 3, "is_polar": false, "nearest_neighbours_Å": {"Ge–Si": 2.48, "Ge–Ge": 2.62, "Sr–Ge": 3.04}, "neighbours": {"Sr1": "7 Ge at 3.23 to 3.78 Å, 4 Si (1 at 3.35, 2 at 3.44 and 1 at 3.57 Å) and 5 Sr at 3.48 to 4.09 Å", "Sr2": "7 Ge at 3.24 to 3.43 Å and 8 Sr at 3.81 to 4.16 Å", "Sr3": "6 Ge at 3.04 to 3.41 Å, 2 Si at 3.23 Å and 7 Sr at 3.81 to 4.16 Å", "Ge1": "3 Si (1 at 2.48 and 2 at 2.65 Å), 6 Sr at 3.04 to 3.78 Å and 2 Ge at 3.24 Å", "Ge2": "2 Ge at 2.62 and 2.64 Å (104° apart) and 7 Sr (4 at 3.26, 2 at 3.39 and 1 at 3.43 Å)", "Ge3": "1 Si at 2.59 Å, 1 Ge at 2.64 Å (Si–Ge–Ge 103°) and 7 Sr at 3.24 to 3.41 Å", "Si": "4 Ge (1 at 2.48, 1 at 2.59 and 2 at 2.65 Å) and 6 Sr at 3.23 to 3.57 Å"}, "shortest_distances_of_other_pairs_Å": {"Si–Si": 3.99}, "lowest_mixture_of_other_formulas": [{"formula": "SrGe", "space_group": "Cmcm", "share_of_atoms": 0.571, "formation_energy_eV_per_atom": -0.721, "structure_is_from": "the Materials Project"}, {"formula": "SrGe2", "space_group": "P-3m1", "share_of_atoms": 0.214, "formation_energy_eV_per_atom": -0.572, "structure_is_from": "the Materials Project"}, {"formula": "SrSi2", "space_group": "P4_132", "share_of_atoms": 0.214, "formation_energy_eV_per_atom": -0.424, "structure_is_from": "the Materials Project"}], "energy_above_that_mixture_meV_per_atom": 76}, "structure": {"cell": {"a": 11.667, "b": 4.765, "c": 14.275, "beta": 110.42}, "sites": [["Sr", "4i", 0.019, 0, 0.3843], ["Sr", "4i", 0.1033, 0, 0.9213], ["Sr", "4i", 0.237, 0, 0.2323], ["Ge", "4i", 0.3141, 0, 0.459], ["Ge", "4i", 0.3979, 0, 0.9231], ["Ge", "4i", 0.4709, 0, 0.7676], ["Si", "4i", 0.2684, 0, 0.6163]], "relaxed_in": "r²SCAN", "before_relaxation": {"source": "a calculated one from the Alexandria database", "space_group": "C2/m", "cell": {"a": 11.71, "b": 4.79, "c": 14.366, "beta": 110.34}, "sites": [["Sr", "4i", 0.0192, 0, 0.3832], ["Sr", "4i", 0.1046, 0, 0.9212], ["Sr", "4i", 0.2372, 0, 0.2327], ["Ge", "4i", 0.3149, 0, 0.4594], ["Ge", "4i", 0.3977, 0, 0.9236], ["Ge", "4i", 0.4717, 0, 0.7681], ["Si", "4i", 0.2671, 0, 0.6167]]}}, "notes_on_the_results": {"notes": ["No moments survive from a start with parallel spins."]}, "run_times": {"relaxation_and_ground_state": ["The learned potential PET-MAD, first guess at the structure, which DFT may not use (14 atoms): 17 s on 4 vCPUs (AMD EPYC).", "r²SCAN single point, 2 runs (14 atoms): 24 s (36 k-points, spin-polarised) and 24 s (108 k-points, light settings) on 4 vCPUs (AMD EPYC).", "r²SCAN single point, 2 runs (14 atoms): 13 s (108 k-points, spin-polarised, light settings) and 15 s (288 k-points) on 16 vCPUs (AMD EPYC).", "r²SCAN relaxation (14 atoms, 120 k-points, 7 steps): 21 s on 16 vCPUs (AMD EPYC).", "r²SCAN single point with band energies (14 atoms, 144 k-points, bands at 178 k-points): 15 s on 16 vCPUs (AMD EPYC).", "Together these used 21 vCPU-minutes."]}}